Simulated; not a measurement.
{"formula": "BaCa2MgSi2O8", "space_group": "P-3m1", "property": "Seebeck coefficient against doping and temperature", "of": {"carriers": "holes"}, "method": {"name": "Boltzmann equation at a constant relaxation time, on r²SCAN's bands with spin–orbit coupling", "program": "The DFT code and BoltzTraP2 26.3.1", "known_error": "In our only tests with gaps over 1 eV in r²SCAN, on three oxides and TiCoSb, whose gaps reach 2.2 eV, it fell short of all 14 measured coefficients, typically by a third."}, "notes": ["BoltzTraP2 interpolated the bands from 112 k-points that symmetry leaves distinct, and misses further points near the edges by about 1 meV.", "Each mass is that of one parabolic band with as many holes and the same conductivity or Seebeck coefficient.", "The values without an axis are for grains of all orientations side by side.", "While one sign of carrier conducts, the coefficient depends on how the relaxation time changes with energy, and not on its length. The second set of values has scattering in proportion to the density of states, which in doped crystals missed measurements by more, nearly always falling short, and sometimes had the wrong sign.", "Doping only moves the Fermi level in the static crystal's bands, which is crude at 10²¹ per cm³. Phonon drag and polarons are left out, and whether the crystal can be so doped or so heated isn't calculated.", "The remaining notes are on the crystal's structure and ground state.", "The gap in r²SCAN is typically 20 to 30% too narrow, by our tests."], "caution": "Some of these results are doubtful; see the notes after them.", "structure": {"cell": {"a": 5.433, "c": 6.773}, "sites": [["Ba", "1a", 0, 0, 0], ["Ca", "2d", "1/3", "2/3", 0.3449], ["Mg", "1b", 0, 0, 0.5], ["Si", "2d", "1/3", "2/3", 0.7773], ["O", "2d", "1/3", "2/3", 0.0147], ["O", "6i", 0.1754, 0.8246, 0.6769]], "relaxed_in": "r²SCAN", "starting_structure": "a calculated one from the Alexandria database"}, "values": {"net_doping_per_cm3": [1e+18, 1e+19, 1e+20, 1e+21], "seebeck_coefficient_microvolt_per_K": {"300 K": [654, 457, 264, 123], "600 K": [781, 583, 386, 205], "900 K": [844, 646, 448, 257]}, "seebeck_coefficient_with_scattering_by_density_of_states_microvolt_per_K": {"300 K": [594, 395, 199, 21], "600 K": [693, 495, 298, 114], "900 K": [760, 562, 365, 176]}, "seebeck_coefficient_by_axis_microvolt_per_K": {"a": {"300 K": [639, 441, 247, 94], "600 K": [754, 556, 359, 178], "900 K": [824, 626, 428, 240]}, "c": {"300 K": [878, 679, 477, 246], "600 K": [875, 677, 477, 270], "900 K": [889, 690, 492, 290]}}, "conductivity_over_relaxation_time_1e18_per_ohm_m_s": {"300 K": [0.012, 0.12, 1.2, 8.3], "600 K": [0.0072, 0.072, 0.71, 6.2], "900 K": [0.0054, 0.054, 0.54, 5.0]}, "conductivity_over_relaxation_time_by_axis_1e18_per_ohm_m_s": {"a": {"300 K": [0.017, 0.17, 1.6, 10], "600 K": [0.0084, 0.084, 0.82, 6.6], "900 K": [0.0056, 0.056, 0.55, 5.0]}, "c": {"300 K": [0.0023, 0.023, 0.26, 4.8], "600 K": [0.0048, 0.049, 0.49, 5.4], "900 K": [0.005, 0.05, 0.5, 5.1]}}, "fermi_level_below_the_valence_band_top_eV": {"300 K": [-0.14, -0.08, -0.01, 0.07], "600 K": [-0.35, -0.23, -0.11, 0.02], "900 K": [-0.59, -0.41, -0.23, -0.04]}, "conductivity_mass_in_electron_masses": {"300 K": [2.3, 2.3, 2.4, 3.4], "600 K": [3.9, 3.9, 4.0, 4.6], "900 K": [5.2, 5.2, 5.2, 5.6]}, "seebeck_mass_in_electron_masses": {"300 K": [3.5, 3.5, 3.5, 4.7], "600 K": [4.6, 4.6, 4.7, 5.0], "900 K": [5.0, 5.0, 5.1, 5.1]}, "highest_power_factor_over_relaxation_time_1e10_W_per_m_K2_s": {"300 K": 13, "600 K": 26, "900 K": 33}, "doping_at_that_power_factor_per_cm3": {"300 K": 1e+21, "600 K": 1e+21, "900 K": 1e+21}, "seebeck_coefficient_at_that_power_factor_microvolt_per_K": {"300 K": 123, "600 K": 205, "900 K": 257}, "gap_of_these_bands_eV": 5.69}, "ground_state": {"method": "r²SCAN", "program": "dft", "energy_above_hull_meV_per_atom": 18, "magnetic_order": "none"}, "notes_on_the_results": {"notes": ["The bands have a gap of 5.69 eV, against a gap of 5.68 eV without spin–orbit coupling.", "Within 0.3 eV of their top, the valence bands have maxima at Γ (one valley), at a point near k = (0, 0, 0.22) (one valley, 0.22 eV lower), at a point near k = (0, 0, 0.2) (2 valleys, 0.24 eV lower) and at M (3 valleys, 0.26 eV lower). Here k is in the reciprocal axes of the conventional cell. Valleys with a barrier of under 15 meV between them count as one.", "The highest power factor is sought among the dopings of 10¹⁷ to 10²¹ per cm³ that give the coefficient the carriers' own sign, and leave the Fermi level within 0.5 eV of the gap. At 300, 600 and 900 K it is still rising at one of those limits.", "The remaining notes are on the crystal's structure and ground state.", "The crystal lies 18 meV per atom above another structure of this formula, a measured one (COD 1544333) in space group P-3."]}, "run_times": {"this_property": ["r²SCAN+SOC single point with band energies, 3 runs (14 atoms, 72 k-points): from 9 s (bands at 18 k-points) to 15 s (bands at 80 k-points) on 16 vCPUs (Intel Xeon), summing to 36 s.", "BoltzTraP2, band interpolation and Boltzmann transport (14 atoms, 14 bands, 112 irreducible k-points): 5 s on 4 vCPUs (AMD EPYC).", "BoltzTraP2, band interpolation and search for valleys (14 atoms, 14 bands, 112 irreducible k-points): 4 s on 4 vCPUs (AMD EPYC).", "Together these used 10 vCPU-minutes."]}}